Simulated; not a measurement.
{"formula": "As2Se5", "space_group": "Fdd2", "property": "band gap", "method": {"name": "HSE06, without phonons or spin–orbit coupling, but for the values that name the coupling", "program": "dft", "known_error": "In our tests on 150 semiconductors to which it gave 1 to 4 eV, HSE06 missed the measured gap by 0.3 eV on average, and was up to about 1 eV too narrow in ionic ones."}, "notes": ["HSE06's band edges were sought on its k-mesh, at points where the ground state's bands lie at or near their edges, and where its own levels pointed to a narrower gap. So a place that symmetry doesn't fix is usually taken from those bands, and is only rough.", "Coordinates of k are in the reciprocal axes of the conventional cell."], "caution": "The crystal's structure or ground state is in some doubt; see the notes after the results.", "values": {"band_gap_eV": 2.39, "gap_type": "indirect", "valence_top_at": "near k = (0.01, 0.03, 0.53)", "conduction_bottom_at": "near k = (1, 0.25, 0.36)", "least_direct_gap_eV": 2.46, "least_direct_gap_at": "near k = (0, 0.52, 0.64)", "band_gap_with_spin_orbit_eV": 2.35}, "structure": {"cell": {"a": 11.791, "b": 21.686, "c": 6.703}, "sites": [["As", "16b", 0.1293, 0.1135, 0], ["Se", "8a", 0, 0, 0.2806], ["Se", "16b", 0.0682, 0.1075, 0.6579], ["Se", "16b", 0.0903, 0.2555, 0.3228]], "relaxed_in": "r²SCAN+rVV10", "starting_structure": "a calculated one from the Open Quantum Materials Database"}, "ground_state": {"method": "r²SCAN+rVV10", "program": "dft", "energy_above_hull_meV_per_atom": 56, "band_gap_eV": 1.8, "magnetic_order": "none"}, "notes_on_the_results": {"notes": ["At their nearest, the two edges' k-points lie 0.23 Å⁻¹ apart.", "The gap with spin–orbit coupling is HSE06's, less the 0.04 eV that the coupling takes from the gap in r²SCAN on this structure.", "The remaining notes are on the crystal's structure and ground state.", "Another structure of this formula, one built by analogy with a form of P₂Se₅, in space group P2_1/c, made of separate As₂Se₅ molecules, lies 9 meV per atom below the crystal."]}, "run_times": {"this_property": ["HSE06 single point with band energies (14 atoms, 24 k-points, bands at 5 k-points): 90 s on 16 vCPUs (AMD EPYC).", "r²SCAN single point, 2 runs (14 atoms): 18 s (24 k-points) and 40 s (96 k-points) on 4 vCPUs (AMD EPYC).", "r²SCAN single point with band energies, 2 runs (14 atoms, 24 k-points): 16 s (bands at 37 k-points) and 19 s (bands at 44 k-points) on 16 vCPUs (AMD EPYC).", "r²SCAN single point with band energies (14 atoms, 24 k-points, bands at 27 k-points): 48 s on 4 vCPUs (AMD EPYC).", "r²SCAN+SOC single point with band energies (14 atoms, 24 k-points, with a search for the band edges over many further k-points): 92 s on 16 vCPUs (AMD EPYC).", "Together these used 65 vCPU-minutes.", "Of these, the runs added for a study of the band edges with spin–orbit coupling (methods run: r²SCAN, r²SCAN+SOC) used 41 vCPU-minutes.", "A calculation may also rest on runs that weren't added for it."]}}